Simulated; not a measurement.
{"formula": "BiNiPuO6", "space_group": "P-31c", "property": "altermagnetism and spin splitting", "method": {"name": "r²SCAN+U (U = 2.4 eV on Ni and 1 eV on Pu)", "program": "dft", "known_error": "Its classing of a given order agreed with a second analysis for all 137 antiferromagnets in our tests, so it is as sure as the calculated order and structure."}, "notes": ["The values leave out spin–orbit coupling.", "The remaining notes are on the crystal's structure and ground state.", "The moments on plutonium are the spins alone, without the orbital moment, which opposes the spin and is usually as large or larger. The real moments on plutonium, and their order, may be quite different, or they may vanish.", "The ground state's two gaps alone don't show whether spin–orbit coupling has inverted the bands.", "In our tests on oxides, the gap in r²SCAN with a U missed measured ones by 0.5 eV on average, and was about as often too wide as too narrow.", "With spin–orbit coupling a gap in r²SCAN+U is usually too narrow, unless the bands are inverted, so it needn't be nearer the real one than the gap without.", "r²SCAN+U can choose the wrong magnetic order, or give one to a crystal that really has none."], "structure": {"cell": {"a": 5.271, "c": 10.139}, "sites": [["Bi", "2b", 0, 0, 0], ["Ni", "2c", "1/3", "2/3", 0.25], ["Pu", "2d", "2/3", "1/3", 0.25], ["O", "12i", 0.0082, 0.36, 0.6393]], "relaxed_in": "r²SCAN+U (U = 2.4 eV on Ni and 1 eV on Pu)", "starting_structure": "a calculated one from the Alexandria database"}, "values": {"is_altermagnet": false, "largest_spin_moment_within_a_sphere_μB": 1.67}, "ground_state": {"method": "r²SCAN+U", "program": "dft", "energy_above_hull_meV_per_atom": 114, "magnetic_order": "antiferromagnetic"}, "notes_on_the_results": {"notes": ["In the calculated order, spins are opposed in all of the Ni–Pu pairs at 3.04 Å. The real crystal's pattern can be another.", "It isn't an altermagnet, since an inversion takes one spin's atoms to the other's, which makes the two spins' bands the same at every k-point. None of the orders that were searched is one."]}}